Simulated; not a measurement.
{"formula": "BaAsTeO6", "space_group": "P312", "property": "plasma frequency and Fermi velocity", "method": {"name": "r²SCAN", "program": "The DFT code and BoltzTraP2 26.3.1", "known_error": "In our tests on 28 metals, its plasma frequencies missed the measured ones by 13% in the median and were mostly too high, most of all in the magnets Fe and FeSn, at 1.7 and 2.6 times the measured."}, "notes": ["BoltzTraP2 interpolated the bands from 522 irreducible k-points. The sums over the Fermi surface are at 300 K, without spin–orbit coupling. The plasma frequency is Drude's, unscreened. All electrons are taken to have one mean free path λ, which isn't calculated. Correlations that make electrons heavier are left out.", "These are the figures of the magnetic order that is given, and can change much with that order.", "The remaining notes are on the crystal's structure and ground state.", "Without a U, r²SCAN can turn an insulating oxide or halide with moments into a metal.", "r²SCAN can give a metal moments that are too large, or that the real one lacks, and can choose the wrong order."], "caution": "The crystal's structure or ground state is in some doubt; see the notes after the results.", "values": {"plasma_frequency_eV": 1.2, "rms_fermi_velocity_1e5_m_per_s": 1.54, "resistivity_times_mean_free_path_1e-16_ohm_m2": 65.9, "lowest_plasma_frequency_eV": 0.4, "highest_plasma_frequency_eV": 1.45, "resistivity_times_mean_free_path_along_best_axis_1e-16_ohm_m2": 46.0, "resistivity_times_mean_free_path_along_worst_axis_1e-16_ohm_m2": 477, "spin_polarisation_of_current_percent": -43}, "structure": {"cell": {"a": 5.251, "c": 5.765}, "sites": [["Ba", "1a", 0, 0, 0], ["As", "1d", "1/3", "2/3", 0.5], ["Te", "1f", "2/3", "1/3", 0.5], ["O", "6l", 0.0291, 0.4009, 0.6879]], "relaxed_in": "r²SCAN", "starting_structure": "a calculated one from the Alexandria database"}, "ground_state": {"method": "r²SCAN", "program": "dft", "energy_above_hull_meV_per_atom": 154, "magnetic_order": "ferromagnetic", "kind_of_order_is_decided_in_this_method": false}, "notes_on_the_results": {"notes": ["The plasma frequency is 1.45 eV in the ab plane and 0.40 along c, with a root mean square of 1.20.", "The resistivity times λ is 46.0 × 10⁻¹⁶ Ω m² in the ab plane and 477 along c, with a harmonic mean of 65.9.", "The mean plasma frequency is 0.64 eV for the majority spin and 1.02 eV for the minority spin, which add in squares. In these sums the two spins have 0.29 and 0.06 states per eV and atom, with root-mean-square velocities of 0.91 and 3.11 × 10⁵ m/s. With one relaxation time, the current's spin polarisation is 43%, in favour of the minority spin.", "The remaining notes are on the crystal's structure and ground state.", "The magnetic order is undecided, since no order with opposed spins was tried.", "By the formula's charges, its Te has a partly filled s shell, so in the real crystal those ions may split into two valences, and have no moments. In our tests the lowest forms of BaBiO₃, SrBiO₃ and BiO₂ had two Bi sites and no moments."]}, "run_times": {"this_property": ["r²SCAN single point with band energies, 5 runs (9 atoms, 900 k-points, spin-polarised): from 21 s (bands at 217 k-points) to 39 s (bands at 320 k-points) on 16 vCPUs (AMD EPYC), summing to 2.5 min.", "BoltzTraP2, band interpolation and Boltzmann transport, 3 runs (9 atoms, 2 bands): from 2 s (81 irreducible k-points) to 3 s (522 irreducible k-points) on 4 vCPUs (Intel Xeon), summing to 7 s.", "Together these used 40 vCPU-minutes."]}}